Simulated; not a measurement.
{"formula": "YZn10Ga2", "space_group": "Fmmm", "property": "Bader charges", "method": {"name": "r²SCAN, with Bader's analysis of the density", "program": "our DFT code", "known_error": "In our tests on over 100 crystals, our DFT code's and VASP's mean charges of an element differed by 0.01 e in the median, and by about 0.3 e at most, in perchlorates, where our DFT code's match a calculation with all the electrons."}, "notes": ["Sites are numbered by element in the order of the structure's list, and are given only where an element's atoms differ by 0.05 e or more.", "A Bader charge is not an oxidation state: in a salt it's usually smaller, and in an alloy it also counts how the atoms share the space.", "Our own script averages the atoms' charges, and gives any maximum of the density on a bond between two like atoms of a non-metal or metalloid to those atoms.", "Electrons between the atoms, as in an electride, count as an atom's unless the density has a maximum there."], "values": {"mean_charges_e": {"Y": 1.6, "Zn": -0.1, "Ga": -0.28}, "charges_of_unlike_sites_e": {"Zn1": -0.13, "Zn2": -0.13, "Zn3": -0.06}, "mean_basin_volumes_Å3": {"Y": 16.5, "Zn": 15.3, "Ga": 16.6}}, "structure": {"cell": {"a": 5.307, "b": 12.287, "c": 12.411}, "sites": [["Y", "4a", 0, 0, 0], ["Zn", "8d", 0.25, 0, 0.25], ["Zn", "16m", 0, 0.1073, 0.3899], ["Zn", "16m", 0, 0.176, 0.1804], ["Ga", "8e", 0.25, 0.25, 0]], "relaxed_in": "r²SCAN", "starting_structure": "a calculated one from the Alexandria database"}, "ground_state": {"method": "r²SCAN", "program": "our DFT code", "energy_above_hull_meV_per_atom": 50, "magnetic_order": "none"}, "run_times": {"this_property": ["Our DFT code, r²SCAN single point with Bader charges (13 atoms, 500 k-points): 15 s on 16 vCPUs (AMD EPYC)."]}}